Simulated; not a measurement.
{"formula": "InVCl2F", "space_group": "P4/mmm", "property": "refractive index and optical absorption", "method": {"name": "r²SCAN+U by independent particles, moved to HSE06's gap, without excitons, local fields, phonons or spin–orbit coupling", "program": "dft", "known_error": "We have no test on magnets, and in our tests on 54 other crystals with direct gaps over 1.2 eV, it missed the refractive index measured below the gap by 3% on average."}, "notes": ["In a magnet one shift for all transitions is crude, and those within an ion's own shell, which colour many such crystals, are missing.", "Spin–orbit coupling, which is left out, may change the gap and this spectrum.", "HSE06 can hold up moments and open a false gap in a compound that is really a metal, as many with one d electron or a mixed valence are.", "The onsets share the error of HSE06's gap. In our tests on 44 magnetic insulators of 3d metals, HSE06 missed the measured gap, mostly an edge of absorption, by 0.7 eV on average, and was usually too wide.", "The remaining notes are on the crystal's structure and ground state.", "In our tests on five chlorides and bromides, the gap in r²SCAN with a U was up to 1.5 eV too narrow. We have tested no fluoride, whose gap may be several eV too narrow.", "r²SCAN+U can choose the wrong magnetic order, or give one to a crystal that really has none."], "structure": {"cell": {"a": 5.083, "c": 4.082}, "sites": [["In", "1a", 0, 0, 0], ["V", "1d", 0.5, 0.5, 0.5], ["Cl", "2e", 0, 0.5, 0.5], ["F", "1c", 0.5, 0.5, 0]], "relaxed_in": "r²SCAN+U (U = 1 eV on V)", "starting_structure": "a calculated one from the Alexandria database"}, "values": {"refractive_index_at_long_wavelengths": 2.06, "electronic_permittivity": 4.26, "refractive_index_at_589_nm": 2.16, "refractive_index_at_589_nm_by_polarisation": {"across c": 2.15, "along c": 2.16}, "birefringence_at_long_wavelengths": 0.01, "birefringence_at_589_nm": 0.014, "abbe_number": null, "onset_of_direct_absorption_at_1_per_μm_eV": 2.93, "onset_above_band_gap_eV": 0.68, "onset_of_direct_absorption_at_10_per_μm_eV": 3.96, "direct_absorption_at_589_nm_per_μm": 0, "efficiency_of_an_ideal_solar_cell_0.5_μm_thick_by_direct_absorption_percent": 4.0}, "ground_state": {"method": "r²SCAN+U", "program": "dft", "energy_above_hull_meV_per_atom": 66, "magnetic_order": "antiferromagnetic"}, "notes_on_the_results": {"notes": ["Every transition is moved up by 0.67 eV, which makes the least direct gap 2.25 eV, as in HSE06. That is also its band gap.", "The transition across r²SCAN+U's least direct gap is forbidden or nearly so: its Kane energy 2|p|²/m is under 0.01 eV. The first transition at that point whose mean Kane energy is 1 eV or more lies 0.63 eV higher.", "Direct absorption that is under 1 per μm, but can still matter in a thick piece, begins at the least direct gap of 2.25 eV.", "Some polarisation reaches 1 per μm at 2.89 eV, and at 3.42 eV all of them do, a spread of 0.53 eV. By axis, it is first reached at 3.42 eV across c and 2.89 eV along c.", "Up to 9 eV, the mean ε₂, smoothed by 0.1 eV, has peaks of 7.9 at 5.4 eV and 5.4 at 7.1 eV.", "The mean index rises by 0.0810 from 656 to 486 nm, for an Abbe number of 14.3, which doesn't count, since the crystal absorbs at or near those wavelengths.", "Sunlight (AM1.5G) offers 9.8 mA/cm² above the band gap of 2.25 eV, of which a film 500 nm thick on a mirror, with no reflection at its front, absorbs 2.3. With only the radiative loss of a perfect absorber with that gap, a film's efficiency would be 4.0%."]}, "run_times": {"this_property": ["HSE06 single point with band energies (10 atoms, 32 k-points, bands at 1 k-point, spin-polarised): 10 s on 16 vCPUs (AMD EPYC).", "r²SCAN+U single point with independent-particle optics (10 atoms, 192 k-points, 48-point k-mesh for the optics, 98 bands, k·p interpolation between the k-points, spin-polarised): 76 s on 4 vCPUs (Intel Xeon).", "r²SCAN+U single point with independent-particle optics (10 atoms, 192 k-points, 1 k-point for the optics, 27 empty bands, spin-polarised): 21 s on 4 vCPUs (Intel Xeon).", "Together these used 9.1 vCPU-minutes."]}}